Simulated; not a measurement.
{"formula": "C6O3N6", "space_group": "P2_1", "property": "relaxed structure and formation energy", "method": {"name": "r²SCAN+rVV10", "program": "dft", "known_error": "On crystals of molecules or chains in our tests, it missed measured formation enthalpies by 0.07 eV per atom and volumes by 3% on average."}, "notes": ["The hull is built from a list of measured and predicted phases of these elements, in the same method. Most of those were relaxed by a learned potential and then loosely by DFT, which in a few left the potential's cell as it was.", "The cohesive energy is relative to free atoms, and not to free molecules.", "A label such as C1 counts that element's sites, in the structure's order.", "The formation energy is relative to graphite, O₂ molecules and N₂ molecules.", "In a crystal of molecules, the gap in r²SCAN+rVV10 was typically 35 to 45% narrower than by G₀W₀ in our tests."], "structure": {"cell": {"a": 5.828, "b": 7.485, "c": 9.027, "beta": 107.62}, "sites": [["C", "2a", 0.0178, 0, 0.391], ["C", "2a", 0.0826, 0.7106, 0.931], ["C", "2a", 0.1374, 0.2012, 0.196], ["C", "2a", 0.172, 0.109, 0.3381], ["C", "2a", 0.3387, 0.1188, 0.848], ["C", "2a", 0.4234, 0.6833, 0.0842], ["O", "2a", 0.0988, 0.8251, 0.048], ["O", "2a", 0.505, 0.2497, 0.3253], ["O", "2a", 0.477, 0.5997, 0.448], ["N", "2a", 0.1082, 0.4068, 0.5673], ["N", "2a", 0.1475, 0.0608, 0.7983], ["N", "2a", 0.2771, 0.6187, 0.9463], ["N", "2a", 0.3342, 0.2819, 0.1915], ["N", "2a", 0.3283, 0.8072, 0.1503], ["N", "2a", 0.4, 0.1383, 0.4246]], "relaxed_in": "r²SCAN+rVV10", "before_relaxation": {"source": "a measured one from the Crystallography Open Database", "space_group": "P2_1", "cell": {"a": 6.093, "b": 7.504, "c": 9.297, "beta": 108.35}, "sites": [["C", "2a", 0.0212, 0, 0.3944], ["C", "2a", 0.0843, 0.7028, 0.9262], ["C", "2a", 0.1285, 0.1956, 0.1982], ["C", "2a", 0.1665, 0.1064, 0.3376], ["C", "2a", 0.3579, 0.1157, 0.8553], ["C", "2a", 0.4111, 0.6774, 0.078], ["O", "2a", 0.0975, 0.8138, 0.0419], ["O", "2a", 0.4832, 0.2428, 0.3235], ["O", "2a", 0.4933, 0.5988, 0.4553], ["N", "2a", 0.0942, 0.411, 0.5608], ["N", "2a", 0.1754, 0.06, 0.807], ["N", "2a", 0.2716, 0.6151, 0.9407], ["N", "2a", 0.3163, 0.2735, 0.1909], ["N", "2a", 0.3197, 0.7965, 0.1433], ["N", "2a", 0.3853, 0.1361, 0.4194]]}}, "values": {"formation_energy_eV_per_atom": 0.303, "energy_above_hull_meV_per_atom": 736, "cohesive_energy_eV_per_atom": 5.27, "band_gap_eV": 2.89, "gap_is_direct": false, "least_direct_gap_eV": 3.04, "density_g_per_cm3": 1.81, "volume_Å3_per_atom": 12.51, "magnetic_order": "none", "dimensions_of_bonding": 0, "is_polar": true, "nearest_neighbours_Å": {"C–N": 1.15, "O–N": 1.19, "C–O": 1.34}, "neighbours": {"C1 and C5": "1 N at 1.15 to 1.16 Å and 1 C at 1.40 to 1.42 Å (N–C–C 177 to 178°)", "C2": "1 N at 1.30 Å, 1 O at 1.34 Å and 1 C at 1.44 Å", "C3 and C4": "1 N at 1.31 to 1.34 Å and 2 C at 1.40 to 1.44 Å", "C6": "2 N at 1.31 and 1.37 Å and 1 C at 1.42 Å", "O1": "1 C at 1.34 Å and 1 N at 1.38 Å (C–O–N 107°)", "O2": "2 N at 1.33 and 1.49 Å (108° apart)", "O3": "1 N at 1.19 Å", "N1 and N2": "1 C at 1.15 to 1.16 Å", "N3": "2 C at 1.30 and 1.37 Å (101° apart)", "N4 and N5": "1 C at 1.31 Å and 1 O at 1.33 to 1.38 Å (C–N–O 103 to 108°)", "N6": "2 O at 1.19 and 1.49 Å and 1 C at 1.34 Å"}, "lowest_mixture_of_other_formulas": [{"formula": "N2", "space_group": "P4_2/mnm", "share_of_atoms": 0.4, "formation_energy_eV_per_atom": -0.047, "structure_is_from": "the Materials Project"}, {"formula": "CO2", "space_group": "Pa-3", "share_of_atoms": 0.3, "formation_energy_eV_per_atom": -1.384, "structure_is_from": "the Materials Project"}, {"formula": "C", "share_of_atoms": 0.3}], "energy_above_that_mixture_meV_per_atom": 736}, "measured": ["Measured at an unlisted temperature: a = 6.093 Å, b = 7.504 Å, c = 9.297 Å and β = 108.35° (Barbieux-Flammang et al., Journal of the Chemical Society, Perkin Transactions 2, 2000; COD 7203943). The relaxed volume is 7.0% smaller. In the measured cell, the relaxed fractional coordinates put every atom within 0.17 Å of its measured place."], "notes_on_the_results": {"notes": ["DFT reaches this structure both by itself and after a learned potential has taken the relaxation's first steps. No distortion of lower symmetry was looked for, except any that an order of spins or orbitals brings, so the crystal may be unstable against one.", "Its volume ends 7% smaller than in the measured structure from which it began. The calculation leaves out thermal and zero-point expansion.", "The strongest bonds, judged by their lengths, form separate C₆O₃N₆ groups, and the shortest contact between those is O–O at 2.87 Å.", "Another structure of this formula, a measured one (COD 2013397) in space group P2_1/c, made of separate C₆O₃N₆ molecules whose atoms are bonded differently, lies 24 meV per atom above the crystal.", "No moments survive from a start with parallel spins.", "The band gap is indirect, from Γ to the zone-boundary point k = (0.5, 0, 0). The least direct gap lies at the zone-boundary point k = (0.5, 0, 0). Here k is in the reciprocal axes of the conventional cell."]}, "run_times": {"relaxation_and_ground_state": ["The learned potential PET-MAD, first guess at the structure, which DFT may not use (30 atoms): 20 s on 4 vCPUs (AMD EPYC).", "r²SCAN+rVV10 single point, 2 runs (30 atoms, 24 k-points, spin-polarised): 37 to 90 s each on 16 vCPUs (Intel Xeon).", "r²SCAN+rVV10 relaxation, 4 runs (30 atoms): from 19 s (24 k-points, 2 steps) to 6.3 min (24 k-points, 31 steps) on 16 vCPUs (Intel Xeon), summing to 9.2 min.", "r²SCAN+rVV10 single point with band energies, 3 runs (30 atoms, 24 k-points): from 18 s (bands at 8 k-points) to 62 s (bands at 77 k-points) on 16 vCPUs (Intel Xeon), summing to 1.7 min.", "Together these used 3.5 vCPU-hours."]}}